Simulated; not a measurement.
{"property": "capture of carriers at a defect's level", "host": "wurtzite AlN", "formula": "AlN", "space_group": "P6_3mc", "defect": "Ge on a site of N", "symbol": "Ge_N", "level": "(+1/0)", "series": ["Capture at the levels of Ge_N in wurtzite AlN", "Capture at the (+1/0) level of Ge_N in wurtzite AlN, alone and with a neighbouring defect", "Capture at the (+1/0) level of defects on a site of N in wurtzite AlN", "Capture at the (+1/0) level of Ge on an anion's site, in several hosts"], "method": "Every value is calculated by DFT, and not measured, in our plane-wave PAW DFT code. Each is under its method's name: the screened hybrid HSE06; DD-r²SCAN, which is r²SCAN with a share of 1/ε∞ = 0.236 of unscreened exact exchange; the middle-range hybrid HISS; or plain r²SCAN, whose gap is too narrow. The cell has 160 sites, on r²SCAN's lattice, with one mean-value k-point and smooth cutoffs centred on 480 eV (HSE06 and HISS) and 510 eV (DD-r²SCAN and r²SCAN). Each charge's start came from a search of many sites, shapes and spins in r²SCAN and HSE06. HSE06 relaxed those starts. To find two states that a downhill path joins, one charge's structure is then given the other charge and relaxed. Each method relaxed both states at those spins, and followed each along the line through the minima, with closed shells kept unpolarised. Lower electronic states were searched for at both minima's structures, and not at the other points. The points take a looser SCF tolerance than the default, which moved a test's energy by under 0.2 meV. Where the carrier leaves its orbital on the defect, the difference of the two curves is extended as a straight line. Levels have Kumagai and Oba's correction (Phys. Rev. B 89, 195205), and count from that method's own band edges. The ions beyond the cell are added, as a second vibration that a point charge displaces, to the relaxation energies, Huang–Rhys factors, light, barriers and cross-sections. Cross-sections follow Alkauskas, Yan and Van de Walle (Phys. Rev. B 90, 075202), on each method's anharmonic curves. All take HSE06's electron–phonon coupling with the bands within 26 meV of the edge, uncorrected for the cell's charge, and a point charge's Sommerfeld factor at HSE06's harmonic mean mass. That analysis is by our own code. There is no spin–orbit coupling, dispersion term, vibrational entropy or narrowing of the gap by vibrations.", "lab_check": {"result": "This kind missed most of the marks that were set before it was compared with measurements. Only its levels passed. The figures are HSE06's, mostly for Si, Ge and GaN, and no gate oxide or silicon nitride was checked.", "levels": "Passed in HSE06 and DD-r²SCAN, and missed in the other two. 55 of 57 were found, and missed by 0.13 eV on average (10% of the gap), and by up to 0.67. DD-r²SCAN's missed by 0.13, HISS's by 0.18 and r²SCAN's by 0.28. Differences within a host missed by 0.14 eV, which is 90% of their mean size, though those over 0.2 eV had the right sign in 93% of pairs. The only three in oxides (Ga₂O₃ and ZnO) were all about 0.4 eV too shallow (34 to 71% of their depth). HSE06's gaps of GaN and AlN are 8% too narrow, and the other hybrids' 5 to 16% too wide. Oxides' gaps may be further off.", "relaxation_energies": "Missed. 20 were too large by 0.17 eV on average (53% of the measured mean), as an offset and not a factor, and the other hybrids' were larger still. In GaN about 0.07 eV of that comes from how the measured ones are defined. Changes within a host were good to 28%, and those over 0.1 eV had the right sign in 96% of pairs. Ten phonon energies were 37% too low, largely as they leave out the ions beyond the cell.", "light": "Missed. All 16 energies were too low, by 0.45 eV on average (17%; DD-r²SCAN's missed by 12% and HISS's by 11%) and by up to 1.3 in ZnO, though changes over 0.2 eV within a host all had the right sign. Ten widths in GaN were within 11% on average, but their order was unreliable.", "cross_sections": "Missed badly. 30 of 44 got a value. The 16 that release under three times their relaxation energy were off by a median factor of 10, and by up to 10⁵. The other 14 were off by a median factor of about 6,000, and by up to 10¹⁰ or more, nearly all too low, as were all 7 at attractive centres.", "barriers": "Missed. The cross-sections' own had a value for only 11, which missed by 0.02 eV on average, or as much as their size. Of the 16 classical barriers on the curves, 8 were under 0.1 eV, and the rest were 0.12 to 2.3 eV. So a high barrier or a small cross-section here doesn't show that the real capture is slow."}, "known_error": "A random sample, of 69 levels of 25 defects, was repeated in HSE06 in a cell about twice as large, at one k-point. In gaps over 2 eV the levels moved by 0.3% of the gap on average, the relaxation energies by 1.5% of their mean and the barriers by 5% of theirs. In narrower gaps those were 1.3%, 7% and 27%, the last mostly in a few cases. Cross-sections typically moved under twofold, but at worst by over 10⁵ (in Ge). By the later, fuller set of those repeats, about one in nine distances between the minima, and one in seven Huang–Rhys factors, moved by 10% or more. Searching 26 crossings in all coordinates changed their barriers by about 20% of their mean, and lowered 5 by over 0.1 eV. In a small cell, VASP's HSE06 repeated 172 sums of the two relaxation energies to 0.3% of their mean in the wider gaps, and to 0.5% in the narrower. In one more it ended in another electronic state, and was 55% higher. A barrier that rests on an extended curve is rough. Searching 47 defects again, with three times the random moves, found a state that was over 0.1 eV lower at 5 of their 154 stable charges (3%), all in oxides.", "definitions": "Q is the mass-weighted distance along the straight line from the higher charge's minimum (x = 0) to the lower's (x = 1). A charge's relaxation energy is its energy at the other's structure above its own minimum. Its phonon energy is from the cell's curvature along Q about that minimum, and its Huang–Rhys factor counts the phonons in its relaxation. A barrier on the curves is the least classical energy at which the two states meet, with the carrier at its band's edge. Tunnelling or a crossing off the line can make a real activation energy far lower, and a repulsive centre's field adds to it. Marcus's is (released − λ)²/4λ, for the mean relaxation energy λ, where the two are within twofold. A capture is inverted if it releases more than the final charge's relaxation energy. Light's energies are vertical ones, between the level and that band's edge. They're given where they lie in the gap and both charges keep the carrier on the defect, and don't show that it glows. A width is at half height, for a Gaussian. It takes one vibration along the line for all those in the cell, and so is narrower than they would give wherever soft and stiff ones both take part. A cross-section is for direct capture by many phonons alone, into one final structure, and is the coefficient over √(3kT/m), with the density-of-states mass. It leaves out capture through excited or hydrogen-like states, other vibrations, Auger capture and light, so a real one can be far larger. The carrier is taken to be in its band, though many oxides trap holes by themselves. A host's atom between the sites, with an empty site beside it, has sometimes just swung aside by about 1 Å, with its bonds whole. A small v is a vacancy.", "notes_with_values_in_HSE06_unless_they_name_another_method": ["Some of these results are doubtful; see the notes after them."], "band_gap_eV": {"HSE06": 5.59, "DD-r²SCAN": 6.65, "HISS": 6.62, "r²SCAN": 4.91}, "level_above_valence_band_eV": {"HSE06": 2.31, "DD-r²SCAN": 2.81, "HISS": 2.74, "r²SCAN": 1.78}, "distance_between_the_minima_u½Å": {"HSE06": 1.7, "DD-r²SCAN": 1.7, "HISS": 1.66, "r²SCAN": 1.7}, "longest_move_of_an_atom_Å": {"HSE06": 0.22, "DD-r²SCAN": 0.23, "HISS": 0.22, "r²SCAN": 0.21}, "part_of_each_relaxation_energy_from_ions_beyond_the_cell_eV": 0.2, "states": [{"charge": 1, "net_spin_μB": 2, "structure_in_HSE06": "One Ge lies on a 4-fold site of N, with 4 Al at 2.28 to 2.42 Å. Of the host's other atoms, these have drawn together: Al–N from 3.08 to 2.29 Å.", "relaxation_energy_eV": {"HSE06": 0.74, "DD-r²SCAN": 0.78, "HISS": 0.81, "r²SCAN": 0.71}, "phonon_energy_meV": {"HSE06": 40, "DD-r²SCAN": 41, "HISS": 43, "r²SCAN": 38}, "Huang_Rhys_factor": {"HSE06": 15.0, "DD-r²SCAN": 16.0, "HISS": 16.0, "r²SCAN": 15.0}}, {"charge": 0, "net_spin_μB": 1, "structure_in_HSE06": "One Ge lies on a 4-fold site of N, with 4 Al at 2.24 to 2.28 Å.", "relaxation_energy_eV": {"HSE06": 0.82, "DD-r²SCAN": 0.85, "HISS": 0.87, "r²SCAN": 0.78}, "phonon_energy_meV": {"HSE06": 45, "DD-r²SCAN": 47, "HISS": 49, "r²SCAN": 43}, "Huang_Rhys_factor": {"HSE06": 16.0, "DD-r²SCAN": 16.0, "HISS": 15.0, "r²SCAN": 15.0}}], "electron_capture": {"reaction": "Ge_N(+1) + e⁻ → Ge_N(0)", "centre": "attractive", "energy_released_eV": {"HSE06": 3.28, "DD-r²SCAN": 3.84, "HISS": 3.88, "r²SCAN": 3.12}, "barrier_rests_on_an_extended_curve_in": "HSE06, DD-r²SCAN, HISS and r²SCAN", "barrier_on_the_curves_eV": {"DD-r²SCAN": "over 2.5", "HISS": "over 2.5"}, "Marcus's_barrier_eV": {"HSE06": 2.0, "DD-r²SCAN": "over 2.5", "HISS": "over 2.5", "r²SCAN": 1.9}, "emitted_light_eV": {"HSE06": 2.46, "DD-r²SCAN": 2.99, "HISS": 3.01, "r²SCAN": 2.34}, "its_width_at_0_K_eV": {"r²SCAN": 0.5}, "absorbed_light_that_frees_the_carrier_eV": {"HSE06": 4.03, "DD-r²SCAN": 4.62, "HISS": 4.69, "r²SCAN": 3.83}, "doubts_on_the_cross_section": "In HSE06 the capture releases over three times its relaxation energy, where one vibration gives far too little, and other routes usually take over. An attractive centre often captures much faster through its hydrogen-like states.", "direct_multiphonon_cross_section_at_300_K_cm²": {"HSE06": "under 1e-24", "DD-r²SCAN": "under 1e-24", "HISS": "under 1e-24", "r²SCAN": "under 1e-24"}, "in_HSE06": {"coupling_eV_per_u½Å": 0.014, "coupling_taken_at": "Ge_N(0)", "Sommerfeld_factor_at_300_K": 11.0}}, "hole_capture": {"reaction": "Ge_N(0) + h⁺ → Ge_N(+1)", "centre": "neutral", "energy_released_eV": {"HSE06": 2.31, "DD-r²SCAN": 2.81, "HISS": 2.74, "r²SCAN": 1.78}, "barrier_rests_on_an_extended_curve_in": "HSE06, DD-r²SCAN, HISS and r²SCAN", "Marcus's_barrier_eV": {"HSE06": 0.75, "DD-r²SCAN": 1.22, "HISS": 1.08, "r²SCAN": 0.36}, "emitted_light_eV": {"HSE06": 1.57, "DD-r²SCAN": 2.02, "HISS": 1.93, "r²SCAN": 1.08}, "its_width_at_0_K_eV": {"HSE06": 0.46, "r²SCAN": 0.46}, "absorbed_light_that_frees_the_carrier_eV": {"HSE06": 3.13, "DD-r²SCAN": 3.66, "HISS": 3.61, "r²SCAN": 2.57}, "doubts_on_the_cross_section": "In HSE06 the capture releases over three times its relaxation energy, where one vibration gives far too little, and other routes usually take over. With the coupling at Ge_N(+1) instead, HSE06 gives 1.4e-21 cm², though that coupling may be another orbital's.", "direct_multiphonon_cross_section_at_300_K_cm²": {"HSE06": 8.7e-23, "DD-r²SCAN": "under 1e-24", "HISS": 4e-24, "r²SCAN": 9.8e-20}, "in_HSE06": {"coupling_eV_per_u½Å": 0.021, "coupling_taken_at": "Ge_N(0)", "Sommerfeld_factor_at_300_K": 1.0, "coefficient_at_300_K_cm³_per_s": 8.1e-16, "cross_section_cm²": {"150 K": 3.8e-23, "450 K": 3.3e-22}, "its_activation_energy_near_300_K_eV": 0.06}}, "agreement_between_methods": {"the_level_lies": {"in the gap's lower half": "HSE06, DD-r²SCAN, HISS and r²SCAN"}, "the_lower_barrier_on_the_curves_is": {"the hole's": "HSE06, DD-r²SCAN, HISS and r²SCAN"}, "the_electron's_capture_is": {"inverted": "HSE06, DD-r²SCAN, HISS and r²SCAN"}, "the_hole's_capture_is": {"inverted": "HSE06, DD-r²SCAN, HISS and r²SCAN"}, "range_of_λ_among_the_hybrids_as_percent_of_its_mean": 7}, "atoms_in_HSE06": {"orbital_that_takes_the_carrier": "By Löwdin's projections at x = 0.5 and one k-point, which can make like atoms differ, it has 50% on Ge1 (mostly p), 8% on Al4 (mostly p), 7% on N2 (mostly p) and 5% on N1 (mostly p), and 3% on the half of the atoms that is furthest from the defect.", "bonds_and_near_distances_that_change_most_Å_from_+1_to_0": ["Al4–N4 2.286 → 2.603", "Al4–Ge1 2.423 → 2.264", "N4–Al5 1.985 → 1.922", "Al3–Ge1 2.322 → 2.276", "Al1–Ge1 2.280 → 2.237", "Al2–Ge1 2.321 → 2.281"], "columns": "atom | place at x = 0, in Å from the defect's middle | move to x = 1, in Å | moments at x = 0 and 1, in μB | Bader charges likewise", "nearest_atoms": ["Ge1 | 0.00 0.00 0.00 | 0.00 -0.01 0.06 | 0.84 0.42 | -1.58 -2.17", "Al1 | 0.00 -2.12 0.83 | -0.02 0.03 0.06 | 0.07 0.03 | 2.41 2.40", "Al2 | -1.80 1.16 0.88 | 0.03 -0.03 0.04 | 0.12 0.10 | 2.40 2.40", "Al3 | 1.81 1.16 0.88 | -0.03 -0.01 0.01 | 0.12 0.10 | 2.40 2.40", "Al4 | 0.00 0.01 -2.42 | 0.02 0.02 0.22 | 0.11 0.02 | 2.44 2.43", "N1 | -1.60 0.96 -2.42 | 0.00 0.00 -0.03 | 0.08 0.02 | -2.45 -2.48", "N2 | 1.60 0.96 -2.42 | 0.02 0.02 -0.05 | 0.08 0.00 | -2.45 -2.49", "N3 | 0.00 -1.81 2.69 | 0.00 -0.04 0.07 | 0.04 0.00 | -2.47 -2.50", "N4 | 0.00 0.03 -4.71 | 0.00 0.00 -0.10 | 0.00 0.00 | -2.51 -2.49", "Al5 | 0.00 0.04 -6.69 | 0.00 0.00 -0.04 | 0.00 0.00 | 2.48 2.48"]}, "curves_in_HSE06": {"columns": "x | Q in u½Å | the cell's energy in eV above its own minimum, of Ge_N(+1) | of Ge_N(0). Brackets mark a point that the curve leaves out, as one charge's electrons are changing their state there or before it, and a dash one that wasn't obtained.", "points": ["-1.92 | -3.25 | 2.685 | –", "-1.50 | -2.55 | 1.458 | –", "-1.03 | -1.75 | 0.628 | –", "-0.51 | -0.86 | 0.144 | (1.124)", "0.00 | 0.00 | 0.000 | (0.620)", "0.25 | 0.42 | 0.034 | 0.361", "0.50 | 0.85 | 0.136 | 0.165", "0.75 | 1.27 | 0.307 | 0.042", "1.00 | 1.70 | 0.543 | 0.000", "1.46 | 2.48 | (1.036) | 0.153", "1.90 | 3.23 | – | 0.617", "2.33 | 3.96 | – | 1.415", "2.78 | 4.72 | – | 2.614"]}, "host_crystal": {"primitive_cell_Å": ["3.1071 0.0000 0.0000", "-1.5536 2.6908 0.0000", "0.0000 0.0000 4.9789"], "supercell_matrix": [[-4, 0, 0], [1, -2, 2], [2, 5, 0]], "nearest_image_Å": 12.4, "means_over_directions_in_r²SCAN": {"optical_permittivity": 4.24, "static_permittivity": 8.23, "mean_longitudinal_optical_phonon_meV": 113}, "masses_of_one_band_and_valley_in_HSE06": {"electron": {"density_of_states": 0.3, "harmonic_mean": 0.3}, "hole": {"density_of_states": 1.6, "harmonic_mean": 0.64}}}, "notes_on_the_results": {"notes_with_values_in_HSE06_unless_they_name_another_method": ["In HSE06, DD-r²SCAN and HISS the carrier changes its orbital on the defect between the minima. The curves keep to one orbital, so barriers beyond that change are less sure."]}, "run_times": ["HSE06 relaxation and search for lower electronic states in our DFT code, 3 runs (160 atoms): 19 to 26 s each on one H100.", "HSE06 in our DFT code: both charges' relaxations, the points of both curves, and the searches for lower electronic states (160 atoms): 197 s on one H100.", "HSE06 relaxation of the perfect supercell, and band edges in the primitive cell, in our DFT code (160 atoms): 16 s on one H200.", "HSE06 electron–phonon couplings with the band edges in our DFT code (160 atoms): 107 s on one H100.", "DD-r²SCAN in our DFT code: both charges' relaxations, the points of both curves, and the searches for lower electronic states (160 atoms): 221 s on one H100.", "DD-r²SCAN relaxation of the perfect supercell, and band edges in the primitive cell, in our DFT code (160 atoms): 17 s on one H200.", "HISS in our DFT code: both charges' relaxations, the points of both curves, and the searches for lower electronic states (160 atoms): 220 s on one H100.", "HISS relaxation of the perfect supercell, and band edges in the primitive cell, in our DFT code (160 atoms): 34 s on one H200.", "r²SCAN in our DFT code: both charges' relaxations, the points of both curves, and the searches for lower electronic states (160 atoms): 1,082 s on 32 vCPUs (AMD EPYC 9755).", "r²SCAN relaxation of the perfect supercell, and band edges in the primitive cell, in our DFT code (160 atoms): 12 s on one H200."]}